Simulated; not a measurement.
{"formula": "SmFe4Al8", "space_group": "I4/mmm", "property": "magnetic ground state among collinear orders", "method": {"name": "r²SCAN", "program": "our DFT code", "known_error": "On metals of V to Ni other than oxides and halides in our tests, it told rightly whether a magnet has a net moment or is an antiferromagnet in 82 of 96, made strong magnets' net moments 14% too large on average, and gave moments to 13 of 22 that have no magnetic order. Its competing phases and elements may have used one too. Put on one zero, their energies agreed within 0.13 meV per atom in nine of ten, but about one magnetic run in fifty ended in another state."}, "notes": ["The moments are spins alone, and a site's is that within a sphere whose radius is about 0.4 of its atom's shortest bond.", "A label such as Al1 counts that element's sites, in the structure's order.", "Moments that are too large can reverse the polarisation's sign, as they do in iron.", "Sm is calculated as trivalent, with its 4f electrons held in the core, so their moment and levels are left out. Its PAW file is pslibrary's, regenerated with an added f projector that was set by agreement with VASP.", "In our tests r²SCAN made most magnetic metals' net moments too large, a few by over half. A weak moment can be several times too large, and even a large one may not be real."], "caution": "Some of these results are doubtful; see the notes after them.", "values": {"magnetic_order_without_4f_moments": "ferromagnetic", "kind_of_order_is_decided_in_this_method": false, "net_moment_without_4f_moments_μB_per_formula_unit": 7.22, "magnetisation_without_4f_moments_T": 0.44, "site_moments_without_4f_moments_μB": {"Sm": -0.09, "Fe": 2.05, "Al1": -0.04, "Al2": -0.05}, "spin_polarisation_at_fermi_level_percent_without_4f_moments": -43, "list_of_orders": [{"order": "parallel spins", "energy_meV_per_magnetic_atom": 0}, {"order": "spins opposed in none of the Fe–Fe pairs at 2.50 Å, half at 4.38 Å and none at 5.00 Å", "energy_meV_per_magnetic_atom": 1.1}, {"order": "spins opposed in none of the Fe–Fe pairs at 2.50 Å, all at 4.38 Å and none at 5.00 Å", "energy_meV_per_magnetic_atom": 6.8}, {"order": "spins opposed in half of the Fe–Fe pairs at 2.50 Å, half at 4.38 Å and all at 5.00 Å", "energy_meV_per_magnetic_atom": 100}, {"order": "spins opposed in all of the Fe–Fe pairs at 2.50 Å, all at 4.38 Å and none at 5.00 Å", "energy_meV_per_magnetic_atom": 250}]}, "structure": {"cell": {"a": 8.767, "c": 5.002}, "sites": [["Sm", "2a", 0, 0, 0], ["Fe", "8f", 0.25, 0.25, 0.25], ["Al", "8i", 0.3428, 0, 0], ["Al", "8j", 0.276, 0.5, 0]], "relaxed_in": "r²SCAN", "starting_structure": "a calculated one from the Materials Project"}, "ground_state": {"method": "r²SCAN", "program": "our DFT code", "energy_above_hull_meV_per_atom": 0}, "notes_on_the_results": {"notes": ["By their coarse meshes of k-points, the list's energies can be several meV off.", "The polarisation is averaged over about 0.1 eV, and is negative since it favours the minority spin.", "The magnetic order is undecided, since the lowest states are too close to rank with confidence. One of them has opposed spins and no net moment, and the values are for another.", "This is the lowest state found from 16 collinear starts. The list's distances and energies, per Fe, are from rougher runs with fewer k-points, on the structure relaxed from parallel spins. With the two compared states relaxed and with the full k-points, the best other state lies 3.9 meV per Fe higher. The list leaves out further states, from +104 up."]}}